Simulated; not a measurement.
{"film": "amorphous In–Ga–Zn oxide (In:Ga:Zn = 1:1:2)", "defect": "one added H", "method": "Plane-wave PAW DFT in VASP 6.6.1, with the potentials In_d, Ga_d_GW, Zn, O and H, at 450 eV, in a periodic amorphous cell of about 72 metal atoms, made self-consistent at the one k-point (¼, ¼, ¼). Each run begins with a rough one in PBEsol, which in a charged cell gives a BRMIX warning, as it starts from neutral atoms. Every run is a single point at a structure that r²SCAN relaxed in our DFT code, in a cell that a learned potential had quenched. A defect's structure is a minimum from a search about one site. It needn't be the lowest there, nor its charge the stable one. The cell has one defect for about 100 O, and a uniform background cancels any charge. Its O are matched to the perfect film's by the least movement, which also names any vacant site, and a distance from the defect is from the nearest of that site and its H. r²SCAN and LAK are meta-GGAs, and HSE06 is a screened hybrid. A shift is a core electron's binding energy, as XPS sees it, less its element's mean in the perfect cell. An initial-state shift has no hole, and is that of the depth of r²SCAN's 1s level, for the metals too. A shift with the hole comes from the cost in total energy of taking an electron from one atom's O 1s, In 3d, Ga 2p or Zn 2p shell and out of the cell, while the valence electrons relax, without spin, and the atoms and the other core electrons are held. That cost less the 1s level's depth is set against its mean over eight O, or two atoms of that metal, drawn at random from the perfect cell, and the difference is added to the initial-state shift. A defect's cell is aligned with the perfect one on the levels of the half of the atoms that lie furthest from the defect. The atoms described are any hydroxyl's O, the nearest metal to any H on metal and, where electrons are trapped, the nearby metal or pair of metals whose spheres gain most s electrons in r²SCAN. Beside an H, those must also match the metals that hold the electrons in our DFT code. If that leaves no O or no metal, the most changed one is added, which is that within 4 Å whose 1s level the defect moves most, up or down. In, Ga and Zn count as bonded to O within 2.65, 2.35 and 2.5 Å, and to H within 2.45, 2.2 and 2.25, and H to O within 1.3.", "film's_making": "The film is modelled by 8 cubic, periodic and stoichiometric cells of 162 atoms, with no surface and no hydrogen of their own. A learned potential cooled each from a melt, at 30 K/ps from 1,900 to 700 K, at no pressure. Most compositions were cooled more slowly, but those like this one then tend to crystallise. r²SCAN relaxed the cells to zero pressure, though a cube keeps a shear stress of about 1 GPa, and aged them: it put a vacancy (neutral, and +2) or a proton at each O, or a hydride beside each metal atom, relaxed, undid that and relaxed again, and kept any form that was over 0.04 eV lower with no O–O or metal–metal bond. A wider search can still find lower ones. A sputtered or ALD film isn't made so, and its structure may differ.", "known_errors": "An initial-state shift can have the wrong sign beside a defect: in our first 450 or so defects, r²SCAN's hole added 0.4 to 1.0 eV at a hydroxyl, and took 0.3 to 1.0 eV from a metal with trapped electrons, 0.2 ± 0.1 from a hydride's metal and 0.1 ± 0.2 from an O beside a vacancy. Beside a charged defect that was alone, with no free carriers, the shifts would be roughly 0.2 eV higher for each positive charge and lower for each negative one, which can be 100% of them, and that isn't added. The few drawn atoms leave the zero of the shifts with a hole unsure by about 0.04 eV, or 8% of a shift of 0.5 eV. In five defects' cells, a cutoff of 600 eV or four k-points moved r²SCAN's shifts by at most 0.01 eV, or 2% of their mean size. Between gases, such shifts were within about 5% of those of PySCF with all electrons, though each metal had only two or three gases. No larger cell was tried, and no second code has repeated a film.", "lab_check": "Against hydroxyls' measured O 1s shifts in eight crystalline hydroxides and oxyhydroxides, r²SCAN's were 14% (0.16 eV) off on average, mostly too small, which passes our bar of 25%. LAK's and HSE06's were 12% off. In amorphous InGaZnO₄, ZnGa₂O₄ and ZnAl₂O₄, seven separations of O 1s from a metal's line, less the same in that metal's own oxide, were 92% (0.23 eV) off in r²SCAN, which misses that bar, though the sources themselves scatter by 0.1 to 0.3 eV. The shifts of metal–metal bonds in GaSe and InSe had the right sign and were 33% too small, but are too few for a test. No shift at a vacancy or a hydride was checked.", "series": "XPS shifts: added H atoms in amorphous In–Ga–Zn oxide (In:Ga:Zn = 1:1:2)", "cell": {"name": "cell 2, site 115", "atoms_with_no_defect": "In18 Ga18 Zn36 O90", "side_Å": 12.79, "film's_density_g/cm³": 5.67}, "charge": "+1", "hydrogen_is": "a hydroxyl", "atoms_within_4_Å_of_the_defect_or_described_below,_by_their_numbers_in_this_cell,_xyz_in_Å": "H 162: 0.00 0.00 0.00; O 90: 0.76 -0.06 0.67; O 91: -1.35 -0.01 -0.82; In 13: 0.84 2.05 1.14; Zn 42: -0.14 -1.38 2.08; In 10: 2.35 -1.07 -0.81; In 11: -1.23 -2.17 -1.14; Zn 46: -2.61 -0.27 0.82; O 116: 0.72 -1.94 -1.84; O 140: -0.54 -2.81 0.76; O 128: 0.90 2.83 -0.88; O 144: -1.21 2.82 0.80; Ga 28: -2.24 0.88 -2.16; O 78: -1.88 -0.82 2.60; O 95: 2.01 0.88 -2.72; Ga 32: -0.87 3.41 -0.94; O 113: -3.10 -1.95 0.09; O 120: 2.57 -2.81 0.29; Ga 18: 1.15 -3.57 1.12; O 82: 0.75 2.19 3.20", "atoms": [{"line": "O 1s of atom 90", "is": "a hydroxyl's O", "neighbours_(and_how_many_O_each_metal_has)": "Zn at 2.13 Å (4 O), In at 2.17 Å (5 O), In at 2.39 Å (5 O); H at 1.018 Å", "from_the_defect_Å": 1.02, "in_the_perfect_film": "Zn at 1.93 Å (4 O), In at 2.05 Å (5 O), In at 2.17 Å (5 O)", "moved_from_there_Å": 0.38, "initial-state_shift_in_r²SCAN_eV": 1.12, "of_which_the_change_from_the_perfect_film_eV": 1.52, "shift_with_the_hole_eV": {"r²SCAN": 1.39, "LAK": 1.53, "HSE06": 1.42}}, {"line": "Zn 2p of atom 42", "is": "the most changed metal within 4 Å", "neighbours": "O at 1.90, 1.96, 1.99 and 2.13 Å; nearest metal Ga at 2.72 Å", "from_the_defect_Å": 2.5, "in_the_perfect_film": "O at 1.93, 1.93, 2.02 and 2.03 Å; nearest metal Ga at 2.71 Å", "moved_from_there_Å": 0.16, "initial-state_shift_in_r²SCAN_eV": 0.39, "of_which_the_change_from_the_perfect_film_eV": 0.43, "shift_with_the_hole_eV": {"r²SCAN": 0.43, "LAK": 0.46, "HSE06": 0.48}}], "other_atoms_within_4_Å": {"columns": "the atom (and its neighbours), its distance from the defect in Å, its initial-state shift in r²SCAN, and the change in that from the perfect film, in eV", "rows": ["O 91 (InGaZn) 1.58 -0.03 0.39", "In 13 (5 O) 2.49 0.18 0.31", "In 10 (5 O) 2.71 0.04 0.38", "In 11 (5 O) 2.74 -0.02 0.20", "Zn 46 (4 O) 2.75 -0.05 0.15", "O 116 (In2Zn) 2.77 -0.22 0.18", "O 140 (InGaZn2) 2.96 -0.13 0.12", "O 128 (In2GaZn) 3.10 0.17 0.04", "O 144 (InGa2) 3.17 0.15 0.08", "Ga 28 (4 O) 3.23 0.08 0.19", "O 78 (InZn3) 3.31 0.49 0.12", "O 95 (InZn2) 3.49 -0.01 0.15", "Ga 32 (4 O) 3.64 0.06 0.06", "O 113 (In2Zn2) 3.66 -0.54 0.13", "O 120 (InGaZn) 3.82 -0.54 0.18", "Ga 18 (4 O) 3.91 -0.29 0.13", "O 82 (InGaZn) 3.95 -0.05 0.15"]}, "initial-state_shifts_in_r²SCAN_of_the_cell's_89_O_other_than_a_hydroxyl's": {"mean_change_from_the_perfect_film_of_the_10_within_4_Å_eV": 0.15, "greatest_eV": {"here": 0.86, "at_the_same_sites_in_the_perfect_film": 0.83}, "number_over_+0.8_eV": {"here": 3, "at_the_same_sites_in_the_perfect_film": 2}}, "rough_addition_to_the_shifts_beside_the_defect_if_it_were_alone,_with_no_background_or_free_carriers,_as_a_point_charge_in_the_film's_calculated_static_permittivity_eV": 0.23, "mean_seconds_for_one_hole_on_16_vCPUs,_with_the_last_two_starting_from_r²SCAN's_orbitals": {"the start in PBEsol": 276, "r²SCAN": 482, "LAK": 498, "HSE06": 2634}, "run_times": ["r²SCAN ground state, with core levels and field gradients, in VASP, 2 runs (162 to 163 atoms): 608 to 851 s each on 16 vCPUs (AMD EPYC).", "single points with a core hole in r²SCAN, then LAK, then HSE06, in VASP, 2 runs (163 atoms): 2,736 to 5,048 s each on 16 vCPUs (AMD EPYC, Intel Xeon).", "LAK ground state, with core levels and field gradients, in VASP (163 atoms): 1,068 s on 16 vCPUs (Intel Xeon).", "HSE06 ground state, with core levels and field gradients, in VASP (163 atoms): 4,520 s on 16 vCPUs (AMD EPYC)."]}